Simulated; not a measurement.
{"formula": "La6Sn2BiSe3", "space_group": "C2/m", "property": "relaxed structure and formation energy", "method": {"name": "r²SCAN+rVV10", "program": "dft"}, "notes": ["A learned potential took the relaxation's first steps, and DFT finished it. No distortion of lower symmetry was looked for, except any that an order of spins or orbitals brings, so the crystal may be unstable against one.", "The values with spin–orbit coupling rest on a further run, with no atom moved. All the others leave it out.", "The hull is built from a list of measured and predicted phases of these elements, in the same method. Most of those were relaxed by a learned potential and then loosely by DFT, which in a few left the potential's cell as it was.", "Without spin–orbit coupling, which lowers free atoms of Tl, Pb, Bi and Po, the cohesive energy is too high.", "The states at the Fermi level are averaged over about 0.1 eV.", "A label such as La1 counts that element's sites, in the structure's order.", "Our list of phases has no other structure of this formula, so none was compared."], "structure": {"cell": {"a": 19.522, "b": 4.513, "c": 8.953, "beta": 102.37}, "sites": [["La", "4i", 0.1659, 0, 0.5864], ["La", "4i", 0.1701, 0, 0.0828], ["La", "4i", 0.4998, 0, 0.2589], ["Sn", "4i", 0.3338, 0, 0.6676], ["Bi", "2a", 0, 0, 0], ["Se", "2c", 0, 0, 0.5], ["Se", "4i", 0.3345, 0, 0.1663]], "relaxed_in": "r²SCAN+rVV10", "before_relaxation": {"source": "a calculated one from the Alexandria database", "space_group": "C2/m", "cell": {"a": 19.568, "b": 4.525, "c": 8.977, "beta": 102.36}, "sites": [["La", "4i", 0.1654, 0, 0.5873], ["La", "4i", 0.1704, 0, 0.0816], ["La", "4i", 0.4993, 0, 0.2596], ["Sn", "4i", 0.3336, 0, 0.6674], ["Bi", "2a", 0, 0, 0], ["Se", "2c", 0, 0, 0.5], ["Se", "4i", 0.3344, 0, 0.1666]]}}, "values": {"formation_energy_eV_per_atom": -1.653, "energy_above_hull_meV_per_atom": 27, "cohesive_energy_eV_per_atom": 5.23, "band_gap_eV": 0.0, "states_at_fermi_level_per_eV_per_atom": 0.26, "unenhanced_sommerfeld_coefficient_mJ_per_K2_per_mol_of_atoms": 0.61, "density_g_per_cm3": 6.54, "volume_Å3_per_atom": 32.1, "magnetic_order": "none", "formation_energy_with_spin_orbit_eV_per_atom": -1.653, "band_gap_with_spin_orbit_eV": 0.0, "states_at_fermi_level_with_spin_orbit_per_eV_per_atom": 0.27, "dimensions_of_bonding": 3, "is_polar": false, "nearest_neighbours_Å": {"La–Se": 3.12, "La–Sn": 3.17, "La–Bi": 3.24}, "neighbours": {"La1": "3 Se at 3.16 Å and 3 Sn at 3.20 Å", "La2": "3 Se (1 at 3.14 and 2 at 3.16 Å), 2 Sn at 3.19 Å and 1 Bi at 3.24 Å", "La3": "3 Se (2 at 3.12 and 1 at 3.16 Å), 1 Sn at 3.17 Å and 2 Bi at 3.24 Å", "Sn": "6 La (1 at 3.17, 2 at 3.19 and 3 at 3.20 Å) [octahedron]", "Bi": "6 La at 3.24 Å [octahedron]", "Se1 and Se2": "6 La at 3.12 to 3.16 Å [SeLa₆ octahedron]"}, "lowest_mixture_of_other_formulas": [{"formula": "La4SnSe3", "space_group": "I4/mmm", "share_of_atoms": 0.667, "formation_energy_eV_per_atom": -1.958, "structure_is_from": "Alexandria"}, {"formula": "LaBi", "space_group": "Fm-3m", "share_of_atoms": 0.167, "formation_energy_eV_per_atom": -1.305, "structure_is_from": "the Materials Project"}, {"formula": "LaSn", "space_group": "Cmcm", "share_of_atoms": 0.167, "formation_energy_eV_per_atom": -0.943, "structure_is_from": "the Materials Project"}], "energy_above_that_mixture_meV_per_atom": 27}, "notes_on_the_results": {"notes": ["Through its 3 Se, each La shares edges with 3 La, and corners with 9 La (La–Se–La 91 to 180°). That count leaves out Sn and Bi.", "The formation energy is relative to double hcp La, grey Sn, rhombohedral Bi and trigonal Se.", "No lower state came from starting with parallel spins."], "on_the_method": {"known_error": "On compounds with a large volume per atom in our tests, it missed measured formation enthalpies by 0.06 eV per atom and volumes by 1.7% on average. Its competing phases and elements may have used any of our builds. Put on one zero, their energies agreed within 0.13 meV per atom in nine of ten, but about one magnetic run in fifty ended in another state."}}, "run_times": {"relaxation_and_ground_state": ["The learned potential PET-MAD, first guess at the structure, which DFT may not use (12 atoms): 18 s on 4 vCPUs (AMD EPYC).", "r²SCAN+rVV10 single point (12 atoms, 24 k-points, spin-polarised): 20 s on 4 vCPUs (AMD EPYC).", "r²SCAN+rVV10 single point, 4 runs (12 atoms): from 9 s (96 k-points, light settings) to 17 s (270 k-points) on 16 vCPUs (AMD EPYC), summing to 53 s.", "r²SCAN+rVV10 relaxation (12 atoms, 108 k-points, 5 steps): 14 s on 16 vCPUs (AMD EPYC).", "r²SCAN+rVV10 single point with band energies (12 atoms, 135 k-points, bands at 204 k-points): 26 s on 16 vCPUs (AMD EPYC).", "r²SCAN+rVV10 single point with density of states (12 atoms, 64 k-points, 512-point k-mesh for the density of states): 20 s on 16 vCPUs (AMD EPYC).", "r²SCAN+rVV10+SOC single point with density of states (12 atoms, 64 k-points, 512-point k-mesh for the density of states): 91 s on 16 vCPUs (AMD EPYC).", "Together these used 57 vCPU-minutes."]}}